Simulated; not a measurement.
{"formula": "C20H14N2O2", "space_group": "P2_1/c", "property": "orbital make-up of the electronic states", "method": {"name": "r²SCAN+rVV10, with Löwdin's projections of the states", "program": "our DFT code", "known_error": "In our tests on 61 crystals, our DFT code and VASP agreed within 0.05 eV on a centre and 1 point on a share nine times in ten, but another choice of orbitals often changes a share by 10 to 60% of itself, and typically moves a centre by 0.1 eV, or by 0.3 for an early metal's d and 0.7 for a metal's p."}, "notes": ["Our DFT code projects the states on free atoms' orbitals, made orthogonal by Löwdin's method, and our own script averages over energy, so counts and shares are approximate.", "A shell's centre is the mean energy of the middle 80% of its filled states, over all its element's atoms, and its marks are the means around their 10% and 90% points. Its count includes its share of the bonds, so a formally empty shell has one too.", "Energies are from the valence-band top, and states are counted down to −12 eV. A shell may have gaps between its marks, so its centre is a mean and needn't be a level. Weight in a distant band can pull a mark far out, and the centre too.", "The shares of the highest filled and the lowest empty state are means over any states that are degenerate with them. Those within 0.3 eV can differ, since a flatter band nearby can outweigh that state.", "The rest of the states lies in shells that aren't named, such as most elements' outer s, or in no orbital, as between the atoms."], "caution": "Some of these results are doubtful; see the notes after them.", "values": {"filled_shells": {"C 2p": {"electrons_per_atom": 2.7, "centre_eV": -5.51, "lower_mark_eV": -10.0, "upper_mark_eV": -1.6}, "H 1s": {"electrons_per_atom": 0.6, "centre_eV": -6.66, "lower_mark_eV": -10.4, "upper_mark_eV": -4.1}, "O 2p": {"electrons_per_atom": 4.6, "centre_eV": -5.76, "lower_mark_eV": -10.1, "upper_mark_eV": -2.3}, "N 2p": {"electrons_per_atom": 3.6, "centre_eV": -4.14, "lower_mark_eV": -9.8, "upper_mark_eV": -1.5}}, "shares_within_0.3_eV_of_the_valence_band_top_percent": {"C 2p": 76, "N 2p": 13, "O 2p": 10, "the rest": 1}, "shares_within_0.3_eV_of_the_conduction_band_bottom_percent": {"C 2p": 72, "N 2p": 22, "O 2p": 2, "the rest": 4}, "shares_of_the_highest_filled_state_percent": {"C 2p": 76, "N 2p": 14, "O 2p": 9, "the rest": 1}, "shares_of_the_lowest_empty_state_percent": {"C 2p": 72, "N 2p": 22, "O 2p": 2, "the rest": 3}}, "structure": {"cell": {"a": 10.744, "b": 4.233, "c": 16.043, "beta": 95.71}, "sites": [["C", "4e", 0.0516, 0.0586, 0.0217], ["C", "4e", 0.144, 0.2541, 0.4841], ["C", "4e", 0.1891, 0.5545, 0.782], ["C", "4e", 0.2112, 0.4939, 0.8695], ["C", "4e", 0.2506, 0.1427, 0.5351], ["C", "4e", 0.2703, 0.7591, 0.2428], ["C", "4e", 0.3191, 0.6244, 0.9156], ["C", "4e", 0.3362, 0.5463, 0.0016], ["C", "4e", 0.3758, 0.6277, 0.2894], ["C", "4e", 0.4009, 0.6845, 0.3739], ["H", "4e", 0.067, 0.0179, 0.0887], ["H", "4e", 0.0476, 0.2112, 0.278], ["H", "4e", 0.262, 0.2105, 0.6007], ["H", "4e", 0.2515, 0.7147, 0.1762], ["H", "4e", 0.4175, 0.6348, 0.0401], ["H", "4e", 0.4381, 0.0213, 0.7574], ["H", "4e", 0.4829, 0.5839, 0.409], ["O", "4e", 0.0877, 0.075, 0.239], ["N", "4e", 0.1266, 0.1877, 0.4029]], "relaxed_in": "r²SCAN+rVV10", "starting_structure": "a measured one from the Crystallography Open Database"}, "ground_state": {"method": "r²SCAN+rVV10", "program": "our DFT code", "energy_above_hull_meV_per_atom": 203, "magnetic_order": "none"}, "notes_on_the_results": {"notes": ["What a shell has below the lowest energy that is counted, as in the 2s bands of N, O and F, is left out, so its count can be short. That limit may run through a band here, so the marks and centres of C 2p, H 1s and O 2p may depend on it.", "The remaining notes are on the crystal's structure and ground state.", "Its volume ends 6% smaller and its cell's b ends 9% shorter than in the measured structure from which it began. The calculation leaves out thermal and zero-point expansion.", "In our tests on crystals of molecules, so narrow a gap in r²SCAN+rVV10 was typically 25 to 40% narrower than HSE06's, which may itself be too narrow."]}, "run_times": {"this_property": ["Our DFT code, r²SCAN+rVV10 single point with density of states (76 atoms, 54 k-points, 312-point k-mesh for the density of states): 6.1 min on 16 vCPUs (Intel Xeon)."]}}